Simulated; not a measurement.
{"formula": "K3CaCr2Cl9", "space_group": "P-3m1", "property": "magnetic ground state among collinear orders", "method": {"name": "r²SCAN+U+rVV10 (U = 1 eV on Cr)", "program": "dft", "known_error": "On oxides and halides with a U in our tests, it told rightly whether a magnet has a net moment or is an antiferromagnet in 158 of 184, missed measured ordered moments by 0.3 μB on average, and gave an order to 10 of 11 that really have none. Its competing phases and elements may have used any of our builds. Put on one zero, their energies agreed within 0.13 meV per atom in nine of ten, but about one magnetic run in fifty ended in another state."}, "notes": ["The moments are spins alone, and a site's is that within a sphere whose radius is about 0.4 of its atom's shortest bond.", "The polarisation is averaged over about 0.1 eV."], "caution": "Some of these results are doubtful; see the notes after them.", "structure": {"cell": {"a": 7.119, "c": 8.787}, "sites": [["K", "1a", 0, 0, 0], ["K", "2d", "1/3", "2/3", 0.3211], ["Ca", "1b", 0, 0, 0.5], ["Cr", "2d", "1/3", "2/3", 0.8438], ["Cl", "3e", 0.5, 0, 0], ["Cl", "6i", 0.1719, 0.8281, 0.6793]], "relaxed_in": "r²SCAN+U+rVV10 (U = 1 eV on Cr)", "starting_structure": "a calculated one from the Alexandria database"}, "values": {"magnetic_order": "ferromagnetic", "kind_of_order_is_decided_in_this_method": false, "net_moment_μB_per_formula_unit": 8.0, "magnetisation_T": 0.24, "site_moments_μB": {"Cr": 3.53}, "spin_polarisation_at_fermi_level_percent": 100, "whole_band_gap_of_the_insulating_spin_eV": 5.59, "list_of_orders": [{"order": "parallel spins", "energy_meV_per_magnetic_atom": 0}, {"order": "spins opposed in none of the Cr–Cr pairs at 4.94 Å and all at 7.31 Å", "energy_meV_per_magnetic_atom": 1.5}, {"order": "spins opposed in 1/6 of the Cr–Cr pairs at 4.94 Å and 1/3 at 7.31 Å", "energy_meV_per_magnetic_atom": 39}, {"order": "spins opposed in 1/3 of the Cr–Cr pairs at 4.94 Å and 2/3 at 7.31 Å", "energy_meV_per_magnetic_atom": 61}, {"order": "spins opposed in all of the Cr–Cr pairs at 4.94 Å and none at 7.31 Å", "energy_meV_per_magnetic_atom": 356}]}, "ground_state": {"method": "r²SCAN+U+rVV10", "program": "dft", "energy_above_hull_meV_per_atom": 62}, "notes_on_the_results": {"notes": ["By their coarse meshes of k-points, the list's energies can be several meV off.", "The magnetic order is undecided, since the lowest states are too close to rank with confidence. One of them has opposed spins and no net moment, and the values are for another. The pairs that Cl bridges at over 140° are Cr–Cl–Cr at 4.94 Å (180°).", "This is the lowest state found from nine collinear starts. The list's distances and energies, per Cr, are from rougher runs with fewer k-points, on the structure relaxed from parallel spins. With the full k-points, and relaxed only where that promised a gain, the best other state lies 1.4 meV per Cr higher. The list leaves out further states, from +63 up.", "The Cr ions lie on a symmetry axis and, by a rough count from the net moment, may have their d level partly filled, and no run started from a Jahn–Teller distortion that alternates from ion to ion. So r²SCAN+U+rVV10 could have missed a gap that needs such a distortion, or an order of the orbitals or charges.", "The electrons with a U may settle in several states, and this is the lowest that a search found in this cell.", "It is a half-metal, with its gap in the minority spin.", "The crystal comes out as a metal with its U, which suits insulators: a U favours moments, and an order of charges or orbitals that would open a gap can be missed."]}}